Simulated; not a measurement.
{"fragment": "SiHCl3", "formula": "SiHCl3", "face": "C54-TiSi₂(131)", "about": "Part of a network of reactions for the thermal atomic layer deposition of TiSi2 on itself. The slab was cut from the crystal at rev-vdW-DF2's lattice (a = 4.805, b = 8.267, c = 8.541 Å), and is 7.5 Å thick, with its lowest 50% of atoms held and Si and Ti outermost. In rev-vdW-DF2 its surface energy is 10% above that of the lowest face that was tried, (111), at chemical potentials midway between those of the film's equilibria with its two neighbouring solids. In rev-vdW-DF2's tests of this slab with Cl, CO and an adatom, a finer k-mesh than the energies' moved an energy of adsorption by up to 0.01 eV (0.8%), a wider cell (where the site was the same) by 0.008 eV (0.5%), and more held layers by 0.01 eV (0.7%), where the percentages are of those energies' mean size. By rev-vdW-DF2's static energies this ending would take up more Si even at the film's Si-poor limit, so a lone fragment here binds to a face that would probably be partly covered. The film is taken to be this form of the crystal, though it may grow in another, or be amorphous.", "method": "Plane-wave PAW DFT. rev-vdW-DF2 made the structures and vibrations, from starts that learned potentials proposed, and r²SCAN+rVV10, optB88-vdW and RPBE are single points on those structures. optB88-vdW is close kin to rev-vdW-DF2, so their agreement shows little, and RPBE has no dispersion, so it binds large fragments too weakly. A star marks what is adsorbed. Each fragment is alone in its cell on a clean face, where a film that grows is crowded and rough. Energies are electronic, with no zero-point energy unless they say so. The slab is Ti24Si48, with its lowest 36 atoms held, in a cell of 1.11 nm² by 25 Å, with a dipole correction. Its k-mesh is 2×2 shifted for structures and 3×3 shifted for energies, which are extrapolated from a Gaussian smearing of 0.2 eV. Each energy had a search for lower electronic states. rev-vdW-DF2's also tested for a magnet, and the other methods have spin only where it found one. Free molecules and solids were relaxed in rev-vdW-DF2 too, in cells and meshes of their own, and each method has one cutoff for them and the slab. Atoms count as bonded within 1.22 times the sum of their covalent radii plus 0.1 Å, and hollows of different stacking aren't told apart. Wavenumbers are with the slab held still, so by the reduced mass the stretch of a bond to one of its atoms is too low, by up to about half where that atom is much the lighter.", "search": "The learned potential PET-MAD relaxed 112 starts, which were made by bringing the free molecule down onto the face, so a form that lies behind a barrier isn't among them. It then tried 64 changes to the lowest. Another learned potential relaxed 144 more starts. DFT relaxed 5 of the proposed structures.", "known_errors": ["Against 9 binding energies of H, O and small molecules on Ru, Rh and Ir, derived from measurements, the mean absolute error was 0.33 eV (29% of the mean size) in rev-vdW-DF2, 0.49 (43%) in r²SCAN+rVV10, 0.33 (29%) in optB88-vdW and 0.29 (25%) in RPBE. In rev-vdW-DF2, all of them were too strong. RPBE's error is mostly that of NH₃ and two alkanes, which it binds too weakly or not at all. In rev-vdW-DF2, 7 differences between them of over 0.2 eV (0.61 on average) were 25% off, and 100% had the right sign. So rev-vdW-DF2 missed our pass mark (0.2 eV and 25%, with differences under 50% off and 85% right in sign). Trends between faces are barely tested. No measured case had a halogen, a precursor or a large ligand, or was on Mo or a compound.", "A random 75 early fragments were searched again, about three times as hard and from another seed. In rev-vdW-DF2 that found a state over 0.1 eV lower (3% of a mean formation energy) in 6 of them, by at most 0.8 eV. The larger ones among them had had about 50 to 65 starts on PET-MAD, where later ones have 112."], "first_starts_that_became_something_else_on_PET-MAD": {"SiCl3* + H*": 7, "SiHCl2* + Cl*": 2}, "adsorption_energy_eV": {"reaction": "SiHCl3(g) → SiHCl3*", "rev-vdW-DF2": -0.97, "r²SCAN+rVV10": -1.0, "optB88-vdW": -1.03, "RPBE": -0.01, "range": "1.02 eV, 136% of their mean size (0.06 eV without RPBE)", "signs": "too near zero to tell"}, "formation_energy_eV": {"reaction": "3 HCl(g) + SiH4(g) → SiHCl3* + 3 H2(g)", "rev-vdW-DF2": -3.39, "r²SCAN+rVV10": -3.54, "optB88-vdW": -3.53, "RPBE": -2.15, "range": "1.39 eV, 44% of their mean size (0.15 eV without RPBE)", "signs": "agree"}, "desorption": {"about": "Whole, by detailed balance with an ideal gas, assuming that every collision sticks with no barrier, on 15 sites a nm². It may react sooner. The adsorbate's atoms vibrate harmonically on a rigid slab, with imaginary modes and those under 50 cm⁻¹ raised to that, which understates the entropy of what is loosely bound.", "°C": [200, 300, 400], "rev-vdW-DF2_zero_point_change_on_adsorbing_eV": -0.0, "free_energy_of_adsorption_at_10_Pa_eV": {"rev-vdW-DF2": [0.26, 0.5, 0.74], "r²SCAN+rVV10": [0.23, 0.47, 0.71], "optB88-vdW": [0.2, 0.44, 0.68]}, "log10_rate_constant_per_s": {"rev-vdW-DF2": [6.6, 8.2, 9.3], "r²SCAN+rVV10": [6.3, 8.0, 9.1], "optB88-vdW": [5.9, 7.7, 8.9], "range": [0.7, 0.5, 0.4]}, "unbound_at_this_structure_or_too_weakly_bound_for_a_rate_in": ["RPBE"]}, "in_rev-vdW-DF2": {"bonded": "Cl to 1 Ti (×2)", "bonds_to_the_slab_Å": {"Cl4–Ti(s)": [2.65], "Cl5–Ti(s)": [2.71]}, "own_bonds_Å": {"Cl1–Si2": 2.04, "Si2–H3": 1.48, "Si2–Cl4": 2.1, "Si2–Cl5": 2.1}, "bader_charge_e": -0.12, "bader_charges_e": {"Cl1": -0.72, "Si2": 2.69, "H3": -0.6, "Cl4": -0.75, "Cl5": -0.75}, "work_function_eV": {"clean": 4.38, "with_it": 3.98}, "d_band_centre_of_the_bonded_atoms_when_clean_eV": 0.95, "largest_move_of_a_slab_atom_Å": 0.08, "wavenumbers_cm-1": "31 38 58 65 90 103 151 185 225 406 485 545 673 700 2130", "poses_and_their_eV_above_it_on_the_structures_mesh": [["Cl to 1 Ti (×2)", 0.0], ["Cl to 1 Ti", 0.19]], "structure_Å": "Cl1 0.00 0.00 4.99; Si2 -0.15 0.22 2.97; H3 0.66 -0.73 2.18; Cl4 0.45 2.20 2.57; Cl5 -2.19 -0.04 2.53; Ti(s) 0.99 2.35 -0.02; Ti(s) -2.62 -0.87 -0.01"}, "run_times": ["a search for a fragment's poses with the learned potential PET-MAD (77 atoms): 521 s on 16 vCPUs (Intel Xeon).", "relaxations with a learned potential, and not DFT (77 atoms): 14 s on one shared H100.", "rev-vdW-DF2 relaxation of a slab, 6 runs (72 to 77 atoms): 31 to 269 s each on 16 vCPUs (AMD EPYC).", "rev-vdW-DF2 single point on a slab, with a search for lower electronic states, 3 runs (72 to 77 atoms): 14 to 344 s each on 16 vCPUs (AMD EPYC).", "r²SCAN+rVV10 single point on a slab, with a search for lower electronic states, 2 runs (72 to 77 atoms): 104 to 115 s each on 16 vCPUs (AMD EPYC).", "optB88-vdW single point on a slab, with a search for lower electronic states, 2 runs (72 to 77 atoms): 31 to 46 s each on 16 vCPUs (AMD EPYC).", "RPBE single point on a slab, with a search for lower electronic states, 2 runs (72 to 77 atoms): 40 to 41 s each on 16 vCPUs (AMD EPYC, Intel Xeon).", "rev-vdW-DF2 force constants of an adsorbate by finite differences in the DFT code (77 atoms): 567 s on 16 vCPUs (Intel Xeon)."]}